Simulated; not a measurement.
{"material": "amorphous SiO₂/largely crystalline HfO₂ with an oxide layer of 50% Ce and 50% Te", "family": "dipole layers between amorphous silica and largely crystalline hafnia", "design": {"dopant": "Ce", "codopant": "Te", "share": 50}, "added_cations_1e14_per_cm2": {"Ce": 3.63, "Te": 3.63}, "method": "Learned potentials made this structure. NEP89 quenched the two films, and PET-MAD relaxed them, and then, with every mass set to 25 u, melted the middle of the stack at 5000 K, held it at 3200 K for 4.5 ps, cooled it to 1400 K in 9 ps and then to 100 K, and relaxed it. r²SCAN at 500 eV (PAW, Γ point, dipole correction) then relaxed it for up to 12 steps, towards 0.12 eV/Å. Atoms tagged 0 stayed where the potentials put them, and those tagged 2 moved as one body. The undoped stacks' and crystalline oxides' values were calculated beforehand in the DFT code, with the same PAW files. A threshold shift is the vacuum step of a blank, which is the same stack with a layer of HfO₂, less this stack's.", "check_against_measurements": "This method missed its check: for six elements, differences between mean shifts were 0.32 V off, where 0.25 was allowed and predicting no change gives 0.44. That supports a large change's direction, and not its size. The other quantities are unchecked. No measured shift was compared for Ce. No measured shift was compared for Te.", "limits": "There is no silicon channel, gate metal or fixed charge, and the layer was put at the interface by hand. The potentials have no explicit long-range electrostatics. PET-MAD's energies favour large dipoles more than r²SCAN's do, so it probably exaggerates differences between layers. The slab's free faces can set its gap. The melt's height is fixed by an assumed volume for each oxide, which the added thickness mostly repeats.", "note": "This is one small glass. Its step scatters from glass to glass by 0.6 to 1.2 V, depending on the layer, so only the mean of many is a prediction. A state's shares are as the DFT code divides it among the atoms, and another division would give other shares.", "zero_of_the_shifts": "The blank only adds HfO₂ to HfO₂, which should shift nothing, yet its vacuum step lies 0.26 ± 0.05 V from that of the stack with no layer, for an unknown cause. So the zero of these shifts is unsure by about that much, and those from the blank were mostly more negative than the measured ones.", "threshold_shift_of_all_cells_V": {"mean": -0.607, "standard_error": 0.07, "cells": 121, "mean_from_the_stack_with_no_layer": -0.352}, "r2SCAN": {"vacuum_step_hafnia_less_silica_eV": -1.882, "slab_gap_eV": 1.848, "highest_filled_state_shares": {"O": 0.75, "Si": 0.0, "Hf": 0.03, "Ce": 0.01, "Te": 0.2}, "lowest_empty_state_shares": {"O": 0.03, "Si": 0.0, "Hf": 0.0, "Ce": 0.97, "Te": 0.0}, "threshold_shift_V": -0.041, "largest_force_left_eV_per_angstrom": 0.078, "dopants": {"Ce": {"effective_coordination_number": 4.35, "oxygen_bond_angstrom": 2.173, "share_of_its_oxygens_on_Si": 0.43, "share_of_its_oxygens_on_Hf": 0.21}, "Te": {"effective_coordination_number": 3.34, "oxygen_bond_angstrom": 1.926, "share_of_its_oxygens_on_Si": 0.0, "share_of_its_oxygens_on_Hf": 0.79}}, "Si_O_Si_bridges": 45, "oxygens_on_one_Si": 6, "O_O_bonds": 0}, "structure_from_the_learned_potentials": {"cell_angstrom": [10.5, 10.5, 30.0], "elements": "O O O O O Si O Si O O O O Si O Si O Si O Si O O O O Si O Si Si Si O Si O O O Si O Si Si O Si Si O O Si O O Si O Si O O O O O O O Si Si O O O O Si O O O O O O Si O O Si O O O O Hf O Hf Hf Hf Hf O O O O O O O Hf O O O O O O Hf O Hf Hf O O O O O O Hf O O O O Hf O Hf O O O Hf O Hf O O O O Hf O O O O O Hf Hf Hf O O Hf Hf O O Hf O Hf Hf Hf O O O O O Ce O Te O Ce Ce O O Te Ce O O Te O O O O O Te", "tags": "111010001010100110011111111010010001111111010010001100111010000001000010112111222221212221211121221211112122112121212222221122122212111112112112111111111111111111111111", "positions_angstrom": [[4.107, 1.791, 10.338], [2.575, 7.596, 9.895], [6.051, 5.499, 11.675], [7.817, 4.798, 8.096], [1.49, 5.272, 10.362], [1.522, 1.25, 6.345], [5.402, 3.393, 7.839], [4.64, 0.647, 6.476], [7.075, 9.714, 12.768], [2.52, 8.545, 5.525], [4.292, 4.556, 9.887], [1.077, 5.396, 6.826], [4.518, 0.458, 9.536], [9.558, 6.74, 8.057], [8.636, 4.002, 6.94], [9.498, 0.916, 9.365], [2.21, 6.542, 11.069], [3.071, 0.876, 6.231], [10.462, 2.067, 8.698], [1.245, 7.261, 12.12], [0.128, 1.53, 13.713], [7.467, 6.747, 9.802], [4.793, 0.43, 12.472], [0.24, 4.335, 10.767], [8.733, 1.207, 11.932], [8.975, 1.668, 13.466], [5.79, 9.774, 11.785], [1.106, 8.886, 6.242], [1.825, 9.996, 13.623], [4.436, 5.568, 5.844], [0.708, 10.421, 5.782], [0.479, 2.936, 9.971], [4.964, 9.688, 5.842], [10.241, 6.297, 6.638], [1.336, 2.779, 5.739], [8.446, 8.834, 12.509], [4.587, 4.786, 11.462], [8.978, 9.308, 11.018], [4.031, 1.837, 11.962], [9.593, 0.311, 10.869], [3.486, 5.898, 11.89], [9.4, 5.049, 10.176], [2.011, 4.146, 6.372], [0.631, 0.338, 11.382], [1.316, 8.785, 7.869], [4.153, 4.334, 8.324], [2.524, 1.798, 12.53], [5.995, 3.208, 6.314], [0.04, 7.7, 5.86], [4.352, 5.691, 7.464], [10.458, 4.227, 12.341], [7.925, 7.244, 12.352], [7.597, 3.036, 6.209], [9.241, 5.176, 5.97], [3.138, 10.099, 9.547], [1.307, 0.762, 12.804], [6.716, 6.924, 11.239], [9.753, 3.099, 7.681], [5.612, 8.131, 11.458], [5.626, 4.54, 5.45], [3.855, 8.33, 7.764], [4.02, 8.399, 6.134], [4.667, 7.1, 5.398], [5.421, 1.825, 5.71], [1.115, 1.322, 7.89], [5.82, 10.305, 10.255], [2.792, 3.655, 7.725], [5.012, 0.698, 8.06], [2.661, 8.774, 8.786], [3.067, 4.83, 5.33], [4.59, 3.357, 12.266], [8.626, 5.834, 9.025], [5.33, 4.528, 18.767], [5.71, 8.453, 17.554], [2.216, 2.062, 24.669], [5.669, 3.094, 20.915], [4.689, 4.112, 16.845], [5.614, 8.284, 20.443], [7.466, 8.46, 24.242], [2.214, 5.873, 23.147], [0.465, 8.461, 24.245], [0.466, 3.209, 24.244], [7.466, 6.986, 22.854], [9.067, 0.331, 20.932], [0.465, 9.711, 22.66], [3.505, 2.684, 19.649], [0.466, 1.738, 22.854], [5.716, 7.314, 24.668], [0.466, 4.461, 22.661], [5.901, 6.701, 18.918], [9.213, 9.754, 24.615], [0.842, 9.079, 16.046], [9.223, 8.315, 20.913], [10.188, 6.344, 14.551], [9.214, 2.062, 24.668], [9.158, 3.138, 20.807], [3.966, 8.459, 24.245], [7.464, 1.737, 22.854], [5.556, 1.758, 19.368], [5.715, 5.873, 23.146], [9.095, 1.58, 17.38], [2.152, 5.289, 20.878], [5.886, 5.671, 21.015], [8.176, 3.074, 13.596], [2.215, 7.313, 24.67], [2.842, 7.958, 17.676], [5.714, 0.624, 23.144], [9.215, 7.312, 24.669], [5.756, 0.325, 21.036], [2.153, 0.414, 20.855], [3.963, 4.459, 22.663], [0.445, 9.35, 20.466], [7.465, 9.71, 22.658], [2.028, 6.682, 19.025], [3.963, 9.709, 22.661], [5.423, 2.258, 17.351], [2.213, 9.754, 24.618], [2.214, 0.624, 23.145], [0.466, 6.987, 22.855], [9.215, 0.625, 23.143], [5.715, 2.064, 24.669], [5.714, 4.505, 24.62], [7.451, 2.618, 19.117], [9.219, 5.618, 21.061], [7.465, 3.209, 24.245], [3.965, 1.737, 22.855], [2.273, 8.315, 20.506], [3.965, 6.986, 22.858], [7.463, 4.46, 22.661], [2.212, 4.504, 24.621], [7.37, 4.18, 20.495], [9.215, 5.874, 23.145], [7.398, 9.369, 20.565], [1.302, 2.281, 16.88], [9.527, 9.038, 13.647], [4.003, 9.414, 20.583], [4.162, 4.56, 20.474], [9.215, 4.503, 24.618], [6.199, 4.238, 15.617], [9.29, 1.638, 19.412], [5.716, 9.755, 24.617], [0.332, 4.294, 20.592], [9.201, 6.839, 19.448], [3.965, 3.209, 24.245], [0.246, 5.43, 18.956], [4.935, 6.246, 16.922], [9.061, 4.215, 15.791], [2.648, 6.715, 15.192], [0.244, 0.122, 18.902], [8.959, 5.08, 13.703], [3.216, 3.681, 15.521], [6.852, 9.879, 17.066], [4.138, 0.168, 19.04], [7.651, 2.85, 16.179], [1.028, 7.994, 14.091], [2.57, 4.867, 17.765], [8.447, 0.971, 14.847], [1.547, 4.062, 16.299], [10.268, 0.194, 16.153], [3.959, 6.439, 19.576], [7.102, 0.101, 18.867], [3.918, 7.698, 16.167], [7.609, 7.976, 19.064], [0.756, 2.54, 19.661], [0.349, 7.923, 18.979], [7.665, 5.509, 18.932], [8.546, 9.205, 16.807], [2.219, 1.338, 19.04]]}, "structure_after_r2SCAN": {"cell_angstrom": [10.5, 10.5, 30.0], "elements": "O O O O O Si O Si O O O O Si O Si O Si O Si O O O O Si O Si Si Si O Si O O O Si O Si Si O Si Si O O Si O O Si O Si O O O O O O O Si Si O O O O Si O O O O O O Si O O Si O O O O Hf O Hf Hf Hf Hf O O O O O O O Hf O O O O O O Hf O Hf Hf O O O O O O Hf O O O O Hf O Hf O O O Hf O Hf O O O O Hf O O O O O Hf Hf Hf O O Hf Hf O O Hf O Hf Hf Hf O O O O O Ce O Te O Ce Ce O O Te Ce O O Te O O O O O Te", "tags": "111010001010100110011111111010010001111111010010001100111010000001000010112111222221212221211121221211112122112121212222221122122212111112112112111111111111111111111111", "positions_angstrom": [[4.135, 1.799, 10.331], [2.619, 7.604, 9.894], [6.058, 5.548, 11.672], [7.817, 4.798, 8.096], [1.502, 5.291, 10.28], [1.522, 1.25, 6.345], [5.402, 3.393, 7.839], [4.64, 0.647, 6.476], [7.129, 9.757, 12.754], [2.52, 8.545, 5.525], [4.313, 4.562, 9.883], [1.077, 5.396, 6.826], [4.524, 0.458, 9.533], [9.558, 6.74, 8.057], [8.636, 4.002, 6.94], [9.525, 0.898, 9.35], [2.211, 6.538, 11.035], [3.071, 0.876, 6.231], [10.462, 2.067, 8.698], [1.233, 7.273, 12.066], [0.13, 1.773, 13.601], [7.489, 6.768, 9.809], [4.838, 0.462, 12.478], [0.267, 4.356, 10.732], [8.747, 1.27, 11.864], [8.978, 1.819, 13.366], [5.837, 9.811, 11.781], [1.106, 8.886, 6.242], [1.704, 10.264, 13.845], [4.436, 5.568, 5.844], [0.708, 10.421, 5.782], [0.48, 2.935, 9.971], [4.964, 9.688, 5.842], [10.241, 6.297, 6.638], [1.336, 2.779, 5.739], [8.496, 8.866, 12.498], [4.612, 4.81, 11.452], [9.022, 9.332, 11.011], [4.086, 1.874, 11.948], [9.63, 0.333, 10.862], [3.474, 5.888, 11.87], [9.401, 5.05, 10.178], [2.011, 4.146, 6.372], [0.661, 0.361, 11.415], [1.316, 8.785, 7.869], [4.153, 4.334, 8.324], [2.576, 1.864, 12.499], [5.995, 3.208, 6.314], [0.04, 7.7, 5.86], [4.352, 5.691, 7.464], [10.565, 4.295, 12.319], [7.963, 7.282, 12.349], [7.597, 3.036, 6.209], [9.241, 5.176, 5.97], [3.141, 10.105, 9.548], [1.307, 0.917, 12.805], [6.744, 6.957, 11.244], [9.753, 3.099, 7.681], [5.65, 8.168, 11.486], [5.626, 4.54, 5.45], [3.855, 8.33, 7.764], [4.02, 8.399, 6.134], [4.667, 7.1, 5.398], [5.421, 1.825, 5.71], [1.115, 1.322, 7.89], [5.84, 10.322, 10.249], [2.792, 3.655, 7.725], [5.012, 0.698, 8.06], [2.661, 8.774, 8.786], [3.067, 4.83, 5.33], [4.663, 3.38, 12.25], [8.626, 5.834, 9.025], [5.565, 4.696, 18.539], [5.939, 8.614, 17.344], [2.457, 2.24, 24.433], [5.923, 3.265, 20.689], [4.893, 4.298, 16.623], [5.845, 8.454, 20.231], [7.707, 8.637, 24.006], [2.455, 6.051, 22.911], [0.706, 8.638, 24.009], [0.707, 3.387, 24.008], [7.707, 7.164, 22.618], [9.298, 0.511, 20.7], [0.706, 9.889, 22.424], [3.758, 2.839, 19.463], [0.707, 1.916, 22.619], [5.958, 7.492, 24.432], [0.707, 4.639, 22.426], [6.134, 6.866, 18.693], [9.454, 9.931, 24.38], [0.855, 9.061, 16.016], [9.466, 8.489, 20.676], [10.336, 6.449, 14.585], [9.456, 2.24, 24.432], [9.399, 3.32, 20.553], [4.207, 8.637, 24.01], [7.706, 1.914, 22.618], [5.797, 1.92, 19.161], [5.956, 6.051, 22.91], [9.327, 1.666, 17.176], [2.391, 5.452, 20.647], [6.127, 5.842, 20.776], [8.176, 3.21, 13.491], [2.456, 7.49, 24.435], [3.083, 8.113, 17.415], [5.955, 0.802, 22.908], [9.456, 7.49, 24.434], [5.994, 0.5, 20.81], [2.403, 0.591, 20.613], [4.204, 4.637, 22.427], [0.695, 9.51, 20.236], [7.706, 9.888, 22.422], [2.273, 6.843, 18.767], [4.204, 9.887, 22.425], [5.62, 2.44, 17.141], [2.454, 9.932, 24.383], [2.456, 0.802, 22.909], [0.707, 7.165, 22.619], [9.456, 0.802, 22.907], [5.956, 2.241, 24.433], [5.956, 4.683, 24.385], [7.69, 2.775, 18.866], [9.469, 5.807, 20.824], [7.706, 3.386, 24.009], [4.206, 1.915, 22.62], [2.527, 8.481, 20.28], [4.206, 7.164, 22.622], [7.704, 4.638, 22.425], [2.453, 4.682, 24.385], [7.613, 4.347, 20.252], [9.457, 6.051, 22.91], [7.633, 9.535, 20.336], [1.456, 2.478, 16.622], [9.587, 9.066, 13.621], [4.244, 9.58, 20.355], [4.398, 4.73, 20.247], [9.456, 4.68, 24.382], [6.468, 4.43, 15.478], [9.56, 1.802, 19.182], [5.957, 9.932, 24.382], [0.57, 4.475, 20.352], [9.441, 7.021, 19.203], [4.206, 3.386, 24.01], [0.482, 5.595, 18.717], [5.157, 6.424, 16.682], [9.316, 4.235, 15.646], [2.924, 6.895, 14.95], [0.509, 0.291, 18.695], [9.091, 5.181, 13.686], [3.45, 3.795, 15.29], [7.059, 10.036, 16.835], [4.369, 0.333, 18.814], [7.806, 2.941, 16.102], [1.122, 8.058, 14.045], [2.789, 5.023, 17.509], [8.503, 1.062, 14.726], [1.771, 4.212, 16.029], [10.488, 0.303, 15.883], [4.191, 6.602, 19.342], [7.308, 0.254, 18.631], [4.176, 7.878, 15.924], [7.829, 8.138, 18.861], [1.016, 2.71, 19.444], [0.606, 8.091, 18.768], [7.906, 5.672, 18.699], [8.721, 9.329, 16.595], [2.474, 1.515, 18.811]]}, "run_times": ["melt and quench of 2 cells with the learned potential PET-MAD, 64 runs (168 atoms): 3,313 to 7,117 s each on 4 vCPUs (AMD EPYC).", "r²SCAN relaxation, 127 runs (168 atoms): 425 to 18,325 s each on 16 vCPUs (AMD EPYC, Intel Xeon).", "HSE06 single point, 4 runs (168 atoms): 764 to 3,109 s each on 16 vCPUs (AMD EPYC, Intel Xeon)."]}